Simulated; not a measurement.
{"formula": "C16H12N2O3", "space_group": "P-1", "property": "orbital make-up of the electronic states", "method": {"name": "r²SCAN+rVV10, with Löwdin's projections of the states", "program": "our DFT code", "known_error": "In our tests on 61 crystals, our DFT code and VASP agreed within 0.05 eV on a centre and 1 point on a share nine times in ten, but another choice of orbitals often changes a share by 10 to 60% of itself, and typically moves a centre by 0.1 eV, or by 0.3 for an early metal's d and 0.7 for a metal's p."}, "notes": ["Our DFT code projects the states on free atoms' orbitals, made orthogonal by Löwdin's method, and our own script averages over energy, so counts and shares are approximate.", "A shell's centre is the mean energy of the middle 80% of its filled states, over all its element's atoms, and its marks are the means around their 10% and 90% points. Its count includes its share of the bonds, so a formally empty shell has one too.", "What a shell has below the lowest energy that is counted, as in the 2s bands of N, O and F, is left out, so its count can be short.", "Energies are from the valence-band top, and states are counted down to −12 eV. A shell may have gaps between its marks, so its centre is a mean and needn't be a level. Weight in a distant band can pull a mark far out, and the centre too.", "The shares of the highest filled and the lowest empty state are means over any states that are degenerate with them. Those within 0.3 eV can differ, since a flatter band nearby can outweigh that state.", "The rest of the states lies in shells that aren't named, such as most elements' outer s, or in no orbital, as between the atoms.", "The remaining notes are on the crystal's structure and ground state.", "In a crystal of molecules, the gap in r²SCAN+rVV10 was typically 35 to 45% narrower than by G₀W₀ in our tests."], "values": {"filled_shells": {"C 2p": {"electrons_per_atom": 2.7, "centre_eV": -4.9, "lower_mark_eV": -9.3, "upper_mark_eV": -0.9}, "H 1s": {"electrons_per_atom": 0.7, "centre_eV": -5.68, "lower_mark_eV": -9.6, "upper_mark_eV": -2.9}, "O 2p": {"electrons_per_atom": 4.4, "centre_eV": -3.53, "lower_mark_eV": -7.2, "upper_mark_eV": -0.5}, "N 2p": {"electrons_per_atom": 3.6, "centre_eV": -4.65, "lower_mark_eV": -9.7, "upper_mark_eV": -0.7}}, "shares_within_0.3_eV_of_the_valence_band_top_percent": {"C 2p": 58, "O 2p": 28, "N 2p": 10, "H 1s": 2, "the rest": 2}, "shares_within_0.3_eV_of_the_conduction_band_bottom_percent": {"C 2p": 62, "O 2p": 22, "N 2p": 13, "the rest": 3}, "shares_of_the_highest_filled_state_percent": {"C 2p": 62, "O 2p": 20, "N 2p": 16, "H 1s": 1, "the rest": 1}, "shares_of_the_lowest_empty_state_percent": {"C 2p": 63, "O 2p": 22, "N 2p": 11, "the rest": 3}}, "structure": {"cell": {"a": 6.825, "b": 8.977, "c": 10.87, "alpha": 84.37, "beta": 85.86, "gamma": 68.15}, "sites": [["C", "2i", 0.0053, -0.0016, 0.2311], ["C", "2i", 0.0174, 0.3836, 0.3831], ["C", "2i", 0.0545, 0.1263, 0.1701], ["C", "2i", 0.0768, 0.4726, 0.2848], ["C", "2i", 0.0729, 0.7722, 0.9194], ["C", "2i", 0.0795, 0.7975, 0.4246], ["C", "2i", 0.1527, 0.8948, 0.324], ["C", "2i", 0.1716, 0.2514, 0.446], ["C", "2i", 0.1728, 0.027, 0.8035], ["C", "2i", 0.2029, 0.5729, 0.5767], ["C", "2i", 0.2501, 0.7993, 0.9538], ["C", "2i", 0.2876, 0.4323, 0.25], ["C", "2i", 0.2977, 0.9287, 0.8966], ["C", "2i", 0.3854, 0.2126, 0.4098], ["C", "2i", 0.4411, 0.3033, 0.3141], ["C", "2i", 0.4483, 0.2892, 0.9213], ["H", "2i", 0.0454, 0.4265, 0.7613], ["H", "2i", 0.0402, 0.6702, 0.9647], ["H", "2i", 0.1929, 0.1452, 0.197], ["H", "2i", 0.2162, 0.1229, 0.7563], ["H", "2i", 0.3345, 0.5019, 0.1748], ["H", "2i", 0.337, 0.2954, 1.0001], ["H", "2i", 0.3912, 0.6421, 0.4435], ["H", "2i", 0.3806, 0.3878, 0.8517], ["H", "2i", 0.4354, 0.9495, 0.9216], ["H", "2i", 0.3938, 0.7251, 0.712], ["H", "2i", 0.5043, 0.1133, 0.4592], ["H", "2i", 0.4904, 0.1759, 0.8783], ["O", "2i", 0.336, 0.8861, 0.3243], ["O", "2i", 0.3492, 0.4581, 0.6236], ["O", "2i", 0.3667, 0.6923, 0.0407], ["N", "2i", 0.1191, 0.1606, 0.5427], ["N", "2i", 0.2383, 0.6719, 0.48]], "relaxed_in": "r²SCAN+rVV10", "starting_structure": "a measured one from the Crystallography Open Database"}, "ground_state": {"method": "r²SCAN+rVV10", "program": "our DFT code", "energy_above_hull_meV_per_atom": 219, "magnetic_order": "none"}, "notes_on_the_results": {"notes": ["The remaining notes are on the crystal's structure and ground state.", "Its volume ends 7% smaller than in the measured structure from which it began. The calculation leaves out thermal and zero-point expansion."]}, "run_times": {"this_property": ["Our DFT code, r²SCAN+rVV10 single point with density of states (66 atoms, 36 k-points, 315-point k-mesh for the density of states): 3.7 min on 16 vCPUs (Intel Xeon)."]}}